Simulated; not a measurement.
{"property": "capture of carriers at a defect's level", "host": "α-quartz SiO₂", "formula": "SiO2", "space_group": "P3_221", "defect": "Ge on a site of Si next to a vacancy of Si", "symbol": "Ge_Si–v_Si", "level": "(-2/-3)", "method": "Every value is calculated by DFT, and not measured, in our plane-wave PAW DFT code. Each is under its method's name: the screened hybrid HSE06; DD-r²SCAN, which is r²SCAN with a share of 1/ε∞ = 0.417 of unscreened exact exchange; the middle-range hybrid HISS; or plain r²SCAN, whose gap is too narrow. The cell has 144 sites, on r²SCAN's lattice, with one mean-value k-point and smooth cutoffs centred on 510 eV (HSE06 and HISS) and 540 eV (DD-r²SCAN and r²SCAN). Each charge's start came from a search of many sites, shapes and spins in r²SCAN and HSE06, on an earlier build. HSE06 relaxed those starts. To find two states that a downhill path joins, one charge's structure is then given the other charge and relaxed. Each method relaxed both states at those spins, and followed each along the line through the minima, with closed shells kept unpolarised. Lower electronic states were searched for at both minima's structures, and not at the other points. The points take a looser SCF tolerance than the default, which moved a test's energy by under 0.2 meV. Where the carrier leaves its orbital on the defect, the difference of the two curves is extended as a straight line. Levels have Kumagai and Oba's correction (Phys. Rev. B 89, 195205), and count from that method's own band edges. The ions beyond the cell are added, as a second vibration that a point charge displaces, to the relaxation energies, Huang–Rhys factors, light, barriers and cross-sections. Cross-sections follow Alkauskas, Yan and Van de Walle (Phys. Rev. B 90, 075202), on each method's anharmonic curves. All take HSE06's electron–phonon coupling with the bands within 26 meV of the edge, uncorrected for the cell's charge, and a point charge's Sommerfeld factor at HSE06's harmonic mean mass. That analysis is by our own code. There is no spin–orbit coupling, dispersion term, vibrational entropy or narrowing of the gap by vibrations.", "lab_check": {"result": "This kind missed most of the marks that were set before it was compared with measurements. Only its levels passed. The figures are HSE06's, mostly for Si, Ge and GaN, and no gate oxide or silicon nitride was checked.", "levels": "Passed in HSE06 and DD-r²SCAN, and missed in the other two. 55 of 57 were found, and missed by 0.13 eV on average (10% of the gap), and by up to 0.67. DD-r²SCAN's missed by 0.13, HISS's by 0.18 and r²SCAN's by 0.28. Differences within a host missed by 0.14 eV, which is 90% of their mean size, though those over 0.2 eV had the right sign in 93% of pairs. The only three in oxides (Ga₂O₃ and ZnO) were all about 0.4 eV too shallow (34 to 71% of their depth). HSE06's gaps of GaN and AlN are 8% too narrow, and the other hybrids' 5 to 16% too wide. Oxides' gaps may be further off.", "relaxation_energies": "Missed. 20 were too large by 0.17 eV on average (53% of the measured mean), as an offset and not a factor, and the other hybrids' were larger still. In GaN about 0.07 eV of that comes from how the measured ones are defined. Changes within a host were good to 28%, and those over 0.1 eV had the right sign in 96% of pairs. Ten phonon energies were 37% too low, largely as they leave out the ions beyond the cell.", "light": "Missed. All 16 energies were too low, by 0.45 eV on average (17%; DD-r²SCAN's missed by 12% and HISS's by 11%) and by up to 1.3 in ZnO, though changes over 0.2 eV within a host all had the right sign. Ten widths in GaN were within 11% on average, but their order was unreliable.", "cross_sections": "Missed badly. 30 of 44 got a value. The 16 that release under three times their relaxation energy were off by a median factor of 10, and by up to 10⁵. The other 14 were off by a median factor of about 6,000, and by up to 10¹⁰ or more, nearly all too low, as were all 7 at attractive centres.", "barriers": "Missed. The cross-sections' own had a value for only 11, which missed by 0.02 eV on average, or as much as their size. Of the 16 classical barriers on the curves, 8 were under 0.1 eV, and the rest were 0.12 to 2.3 eV. So a high barrier or a small cross-section here doesn't show that the real capture is slow."}, "known_error": "A random sample, of 69 levels of 25 defects, was repeated in HSE06 in a cell about twice as large, at one k-point. In gaps over 2 eV the levels moved by 0.3% of the gap on average, the relaxation energies by 1.5% of their mean and the barriers by 5% of theirs. In narrower gaps those were 1.3%, 7% and 27%, the last mostly in a few cases. Cross-sections typically moved under twofold, but at worst by over 10⁵ (in Ge). By the later, fuller set of those repeats, about one in nine distances between the minima, and one in seven Huang–Rhys factors, moved by 10% or more. Searching 26 crossings in all coordinates changed their barriers by about 20% of their mean, and lowered 5 by over 0.1 eV. In a small cell, VASP's HSE06 repeated 172 sums of the two relaxation energies to 0.3% of their mean in the wider gaps, and to 0.5% in the narrower. In one more it ended in another electronic state, and was 55% higher. A barrier that rests on an extended curve is rough. Searching 61 defects again, with three times the random moves, found a lower state at 7 of their 183 stable charges (4%).", "definitions": "Q is the mass-weighted distance along the straight line from the higher charge's minimum (x = 0) to the lower's (x = 1). A charge's relaxation energy is its energy at the other's structure above its own minimum. Its phonon energy is from the cell's curvature along Q about that minimum, and its Huang–Rhys factor counts the phonons in its relaxation. A barrier on the curves is the least classical energy at which the two states meet, with the carrier at its band's edge. Tunnelling or a crossing off the line can make a real activation energy far lower, and a repulsive centre's field adds to it. Marcus's is (released − λ)²/4λ, for the mean relaxation energy λ, where the two are within twofold. A capture is inverted if it releases more than the final charge's relaxation energy. Light's energies are vertical ones, between the level and that band's edge. They're given where they lie in the gap and both charges keep the carrier on the defect, and don't show that it glows. A width is at half height, for a Gaussian. It takes one vibration along the line for all those in the cell, and so is narrower than they would give wherever soft and stiff ones both take part. A cross-section is for direct capture by many phonons alone, into one final structure, and is the coefficient over √(3kT/m), with the density-of-states mass. It leaves out capture through excited or hydrogen-like states, other vibrations, Auger capture and light, so a real one can be far larger. The carrier is taken to be in its band, though many oxides trap holes by themselves. A host's atom between the sites, with an empty site beside it, has sometimes just swung aside by about 1 Å, with its bonds whole. A small v is a vacancy.", "notes_with_values_in_HSE06_unless_they_name_another_method": ["Some of these results are doubtful; see the notes after them."], "band_gap_eV": {"HSE06": 7.82, "DD-r²SCAN": 10.58, "HISS": 8.97, "r²SCAN": 6.61}, "level_above_valence_band_eV": {"HSE06": 5.36, "DD-r²SCAN": 6.85, "HISS": 6.13, "r²SCAN": 4.12}, "distance_between_the_minima_u½Å": {"HSE06": 7.73, "DD-r²SCAN": 9.77, "HISS": 9.18, "r²SCAN": 8.22}, "longest_move_of_an_atom_Å": {"HSE06": 1.13, "DD-r²SCAN": 1.51, "HISS": 1.42, "r²SCAN": 1.21}, "part_of_each_relaxation_energy_from_ions_beyond_the_cell_eV": 0.33, "states": [{"charge": -2, "net_spin_μB": 0, "structure_in_HSE06": "One O lies between the sites, with 2 Si at 1.62 Å. One Si lies between the sites, with 4 O at 1.61 to 1.64 Å. One O lies between the sites, with 2 Si at 1.61 to 1.63 Å. One O lies between the sites, with 1 Si at 1.58 Å and 1 Ge at 1.93 Å. One Ge lies 0.41 Å from a 4-fold site of Si, with 5 O at 1.74 to 1.93 Å. One O lies between the sites, with 1 O at 1.44 Å and 1 Si at 1.68 Å. A 2-fold site of O is empty, 1.63 Å from the O, 4.23 Å from the Si and 3.90 Å from the O. A 2-fold site of O is empty, 1.11 Å from the O, 6.37 Å from the Si and 6.38 Å from the O. A 4-fold site of Si is empty, 6.88 Å from the O, 1.64 Å from the Si and 2.40 Å from the O. A 4-fold site of Si is empty, 3.07 Å from the O, 2.84 Å from the Si and 2.49 Å from the O. A 2-fold site of O is empty, 6.29 Å from the O, 1.72 Å from the Si and 1.09 Å from the O. A 2-fold site of O is empty, 4.10 Å from the O, 2.74 Å from the Si and 1.59 Å from the O.", "relaxation_energy_eV": {"HSE06": 3.19, "DD-r²SCAN": 4.72, "HISS": 4.33, "r²SCAN": 2.19}, "phonon_energy_meV": {"HSE06": 39, "DD-r²SCAN": 40, "HISS": 41, "r²SCAN": 37}, "Huang_Rhys_factor": {"HSE06": 76.0, "DD-r²SCAN": 110.0, "HISS": 100.0, "r²SCAN": 53.0}}, {"charge": -3, "net_spin_μB": 1, "structure_in_HSE06": "One Si lies between the sites, with 4 O at 1.60 to 1.62 Å. One O lies between the sites, with 2 Si at 1.60 to 1.62 Å. One O lies between the sites, with 1 Si at 1.58 Å and 1 Ge at 1.91 Å. One Ge lies 0.44 Å from a 4-fold site of Si, with 5 O at 1.74 to 1.91 Å. A 4-fold site of Si is empty, 1.62 Å from the Si, 2.37 Å from the O and 5.09 Å from the O. A 4-fold site of Si is empty, 2.86 Å from the Si, 2.50 Å from the O and 2.63 Å from the O. A 2-fold site of O is empty, 1.73 Å from the Si, 1.08 Å from the O and 3.67 Å from the O. A 2-fold site of O is empty, 2.77 Å from the Si, 1.61 Å from the O and 1.39 Å from the O.", "relaxation_is_a_rough_one_from_an_extended_curve_in": "HSE06, HISS and r²SCAN", "relaxation_energy_eV": {"HSE06": 4.36, "DD-r²SCAN": 5.0, "HISS": 4.9, "r²SCAN": 4.08}, "phonon_energy_meV": {"HSE06": 18, "DD-r²SCAN": 20, "HISS": 19, "r²SCAN": 18}, "Huang_Rhys_factor": {"HSE06": 230.0, "DD-r²SCAN": 230.0, "HISS": 240.0, "r²SCAN": 210.0}}], "electron_capture": {"reaction": "Ge_Si–v_Si(-2) + e⁻ → Ge_Si–v_Si(-3)", "centre": "repulsive", "energy_released_eV": {"HSE06": 2.46, "DD-r²SCAN": 3.73, "HISS": 2.84, "r²SCAN": 2.49}, "Marcus's_barrier_eV": {"HSE06": 0.11, "DD-r²SCAN": 0.07, "HISS": 0.17, "r²SCAN": 0.03}, "absorbed_light_that_frees_the_carrier_eV": {"HSE06": 5.65, "DD-r²SCAN": 8.45, "HISS": 7.17, "r²SCAN": 4.68}, "no_cross_section": "No usable electron–phonon coupling was obtained."}, "hole_capture": {"reaction": "Ge_Si–v_Si(-3) + h⁺ → Ge_Si–v_Si(-2)", "centre": "attractive", "energy_released_eV": {"HSE06": 5.36, "DD-r²SCAN": 6.85, "HISS": 6.13, "r²SCAN": 4.12}, "barrier_on_the_curves_eV": {"HSE06": "not found, as the level stops moving", "DD-r²SCAN": "not found, as the level stops moving", "HISS": "not found, as the level stops moving", "r²SCAN": "not found, as the level stops moving"}, "Marcus's_barrier_eV": {"HSE06": 0.17, "DD-r²SCAN": 0.2, "HISS": 0.12, "r²SCAN": 0.08}, "emitted_light_eV": {"HSE06": 2.17, "DD-r²SCAN": 2.13, "HISS": 1.8, "r²SCAN": 1.92}, "no_cross_section": "No usable electron–phonon coupling was obtained."}, "agreement_between_methods": {"the_level_lies": {"in the gap's upper half": "HSE06, DD-r²SCAN, HISS and r²SCAN"}, "the_electron's_capture_is": {"not inverted": "HSE06, DD-r²SCAN, HISS and r²SCAN"}, "the_hole's_capture_is": {"inverted": "HSE06, DD-r²SCAN, HISS and r²SCAN"}, "range_of_λ_among_the_hybrids_as_percent_of_its_mean": 24}, "atoms_in_HSE06": {"orbital_that_takes_the_carrier": "By Löwdin's projections at x = 0.5 and one k-point, which can make like atoms differ, it has 45% on O3 (mostly p) and 39% on O5 (mostly p), and 3% on the half of the atoms that is furthest from the defect.", "bonds_and_near_distances_that_change_most_Å_from_-2_to_-3": ["O5–O3 1.438 → 2.376", "O6–O11 3.305 → 3.179", "Si5–O5 1.683 → 1.562", "O5–O2 3.803 → 3.694", "O8–O2 4.130 → 4.228", "Si2–O3 1.683 → 1.608", "Si5–O13 1.600 → 1.650", "O14–Si5 1.613 → 1.651", "O12–Si5 1.628 → 1.662"], "columns": "atom | place at x = 0, in Å from the defect's middle | move to x = 1, in Å | moments at x = 0 and 1, in μB | Bader charges likewise", "nearest_atoms": ["O1 | 0.97 -1.31 1.19 | 0.00 -0.02 0.04 | 0.00 0.00 | -1.67 -1.67", "O2 | 1.78 0.77 -0.43 | 0.01 -0.01 0.02 | 0.00 0.00 | -1.56 -1.55", "Ge1 | 2.74 1.51 -1.93 | -0.03 -0.06 0.00 | 0.00 0.00 | 2.68 2.68", "O3 | -0.65 -0.06 -1.62 | -0.47 0.76 0.70 | 0.00 0.67 | -0.82 -1.03", "O4 | -2.37 2.08 -1.09 | -0.46 0.50 -0.39 | 0.00 0.03 | -1.67 -1.67", "Si1 | -0.36 -1.74 1.96 | 0.00 -0.06 0.02 | 0.00 0.00 | 3.35 3.35", "Si2 | -1.72 1.10 -2.20 | -0.21 0.28 0.07 | 0.00 0.04 | 3.33 3.32", "Si3 | 2.02 -0.10 0.88 | -0.01 -0.04 0.00 | 0.00 0.00 | 3.33 3.33", "Si4 | -2.81 3.50 -0.43 | -0.11 0.28 0.01 | 0.00 0.00 | 3.35 3.35", "O5 | -0.96 -1.44 -1.87 | 0.18 -0.01 0.00 | 0.00 0.24 | -0.84 -1.42", "O6 | -0.48 -3.35 2.01 | 0.06 -0.07 0.05 | 0.00 0.00 | -1.67 -1.68", "O7 | -0.57 -1.23 3.47 | -0.01 -0.03 0.01 | 0.00 0.00 | -1.68 -1.68", "O8 | -1.58 -1.11 1.07 | -0.03 -0.15 0.03 | 0.00 0.00 | -1.67 -1.67", "O9 | 1.82 0.51 -3.02 | -0.02 -0.10 0.04 | 0.00 0.00 | -1.52 -1.52", "O10 | -3.42 4.60 -1.44 | -0.08 0.52 0.32 | 0.00 0.00 | -1.68 -1.68", "O11 | 1.54 -3.01 4.60 | -0.04 0.01 -0.05 | 0.00 0.00 | -1.62 -1.62", "Si5 | 0.23 -2.54 -2.34 | 0.02 0.00 0.01 | 0.00 0.02 | 3.32 3.30", "O12 | 1.20 -3.25 -1.24 | 0.09 0.01 0.00 | 0.00 0.00 | -1.67 -1.68", "O13 | 1.18 -1.97 -3.49 | 0.07 -0.14 -0.07 | 0.00 0.00 | -1.68 -1.68", "O14 | -0.71 -3.71 -2.94 | 0.13 -0.14 0.02 | 0.00 0.01 | -1.67 -1.68"]}, "curves_in_HSE06": {"columns": "x | Q in u½Å | the cell's energy in eV above its own minimum, of Ge_Si–v_Si(-2) | of Ge_Si–v_Si(-3). Brackets mark a point that the curve leaves out, as one charge's electrons are changing their state there or before it, and a dash one that wasn't obtained.", "points": ["-0.44 | -3.42 | 2.564 | –", "-0.33 | -2.52 | 1.395 | –", "-0.22 | -1.69 | 0.614 | –", "-0.12 | -0.92 | 0.174 | (4.247)", "0.00 | 0.00 | 0.000 | (3.867)", "0.10 | 0.77 | 0.103 | 2.987", "0.20 | 1.55 | 0.374 | 2.115", "0.30 | 2.32 | 0.750 | 1.436", "0.40 | 3.09 | 1.177 | 0.939", "0.50 | 3.87 | 1.595 | 0.590", "0.60 | 4.64 | 1.951 | 0.350", "0.70 | 5.41 | 2.242 | 0.188", "0.80 | 6.19 | 2.483 | 0.082", "0.90 | 6.96 | 2.686 | 0.021", "1.00 | 7.73 | 2.859 | 0.000", "1.26 | 9.75 | 3.347 | 0.170", "1.48 | 11.41 | 4.017 | 0.655", "1.66 | 12.86 | 4.937 | 1.440", "1.85 | 14.29 | (6.230) | 2.628"]}, "host_crystal": {"primitive_cell_Å": ["4.9192 0.0000 0.0000", "-2.4596 4.2602 0.0000", "0.0000 0.0000 5.4160"], "supercell_matrix": [[-2, 1, 0], [-2, -3, 0], [2, 1, 2]], "nearest_image_Å": 13, "means_over_directions_in_r²SCAN": {"optical_permittivity": 2.4, "static_permittivity": 4.5, "mean_longitudinal_optical_phonon_meV": 124}, "masses_of_one_band_and_valley_in_HSE06": {"electron": {"density_of_states": 0.49, "harmonic_mean": 0.49}, "hole": {"density_of_states": 4.2, "harmonic_mean": 3.0}}}, "notes_on_the_results": {"notes_with_values_in_HSE06_unless_they_name_another_method": ["This Ge_Si–v_Si(-2) lies 0.78 eV above the lowest that was found at that charge, which is no longer the defect as it's named. The level between the two charges' lowest states is at 6.15 eV from the valence band's edge.", "The search for starts, in HSE06 or r²SCAN, met a state well under its own lowest Ge_Si–v_Si(-2), at this charge or another, in which the host had rearranged further or another defect had formed. That state wasn't taken as a start.", "At the other charge's structure Ge_Si–v_Si(-2) has a lower electronic state than the one whose values are given: by 1.19 eV in HSE06 (net spin 2 μB), 2.95 eV in DD-r²SCAN (net spin 2 μB), 2.09 eV in HISS (net spin 1.2 μB) and 0.78 eV in r²SCAN (net spin 2 μB).", "Ge_Si–v_Si(-3) is never the lowest charge (a negative U), by at least 0.25 eV: -2 and -4 are equal at 5.39 eV from the valence band's edge.", "In HSE06, DD-r²SCAN, HISS and r²SCAN the charge correction of Ge_Si–v_Si(-3) is large or fits poorly, so the level is less sure.", "In HSE06, DD-r²SCAN, HISS and r²SCAN the level stops moving along the line before it reaches the valence band. An excited state, which an extended curve may follow, or other motions could still take it there, so this doesn't show that holes are captured slowly.", "In HSE06, DD-r²SCAN, HISS and r²SCAN an atom moves by over 0.6 Å, so one straight vibration describes the change only roughly.", "In DD-r²SCAN and HISS an atom ended over 0.25 Å from its start, so the values are for another structure than HSE06's.", "A level that involves a strongly relaxed state can depend on the cell. "]}, "run_times": ["HSE06 relaxation and search for lower electronic states in our DFT code, 4 runs (143 atoms): 18 to 34 s each on one H100.", "HSE06 in our DFT code: both charges' relaxations, the points of both curves, and the searches for lower electronic states (143 atoms): 327 s on one H100.", "HSE06 relaxation of the perfect supercell, and band edges in the primitive cell, in our DFT code (144 atoms): 15 s on one H200.", "HSE06 electron–phonon couplings with the band edges in our DFT code (143 atoms): 49 s on one H100.", "DD-r²SCAN in our DFT code: both charges' relaxations, the points of both curves, and the searches for lower electronic states (143 atoms): 338 s on one H100.", "DD-r²SCAN relaxation of the perfect supercell, and band edges in the primitive cell, in our DFT code (144 atoms): 14 s on one H200.", "HISS in our DFT code: both charges' relaxations, the points of both curves, and the searches for lower electronic states (143 atoms): 562 s on one H100.", "HISS relaxation of the perfect supercell, and band edges in the primitive cell, in our DFT code (144 atoms): 24 s on one H200.", "r²SCAN in our DFT code: both charges' relaxations, the points of both curves, and the searches for lower electronic states (143 atoms): 1,199 s on 32 vCPUs (AMD EPYC 9755).", "r²SCAN relaxation of the perfect supercell, and band edges in the primitive cell, in our DFT code (144 atoms): 10 s on 32 vCPUs (AMD EPYC)."]}